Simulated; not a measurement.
{"formula": "Ta8Nb2Au", "space_group": "C2/m", "property": "Mössbauer parameters", "of": {"nucleus": "197Au"}, "method": {"name": "r²SCAN", "program": "dft", "known_error": "Those of linear gold(I) were 11 to 38% too small, and those of square-planar gold(III) up to 1.9 mm/s off, most of all where the measured one is near zero."}, "notes": ["Spin–orbit coupling is left out, which can move the gradients at and beside Ta and Au. In our tests it moved some heavy elements' by next to nothing, and Bi's in Bi₂Se₃ by over half.", "The line was fitted to shifts from −1.47 to +2.45 mm/s, so one outside that range may be further off."], "structure": {"cell": {"a": 16.692, "b": 3.342, "c": 7.315, "beta": 105.28}, "sites": [["Ta", "4i", 0.0908, 0, 0.4533], ["Ta", "4i", 0.1827, 0, 0.909], ["Ta", "4i", 0.3608, 0, 0.8178], ["Ta", "4i", 0.4549, 0, 0.2795], ["Nb", "4i", 0.2741, 0, 0.3649], ["Au", "2a", 0, 0, 0]], "relaxed_in": "r²SCAN", "starting_structure": "a calculated one from the Alexandria database"}, "values": {"sites": {"Au": {"isomer_shift_mm_per_s": null, "quadrupole_splitting_mm_per_s": 2.58, "Vzz_1e21_V_per_m2": 24.2, "asymmetry": 0.16, "Vzz_axis": "along b"}}}, "ground_state": {"method": "r²SCAN", "program": "dft", "energy_above_hull_meV_per_atom": 15, "magnetic_order": "none"}, "notes_on_the_results": {"notes": ["The parameters are for atoms at rest. Velocities are for the γ ray of 77.3 keV. The splitting has the sign of eQVzz, for the ground level's tabulated quadrupole moment Q of +547 mb (Stone, IAEA, INDC(NDS)-0833, 2021).", "At Au the isomer shift comes out as +4.70 mm/s.", "By Löwdin's projections in the DFT code, Au's d orbitals hold 9.42 electrons, and dxy + dx²−y² − (dxz + dyz)/2 − dz² is −0.04, with z along the axis of Vzz. These counts move charge from anions to cations, so they compare only between sites with like neighbours, and to about 0.03 electron. A positive imbalance makes Vzz more positive, but uneven p orbitals, which aren't counted, often outweigh it.", "The isomer shift is against a source in Pt, from the density at the nucleus by a straight line that is fitted to the measured shifts of 12 sites. It misses those by nearly a fifth of their range, so the shift isn't given as a value."]}, "run_times": {"this_property": ["r²SCAN single point with electric field gradients (11 atoms, 1,125 k-points): 86 s on 16 vCPUs (Intel Xeon).", "r²SCAN single point with electric field gradients on a coarser k-mesh as a check (11 atoms, 450 k-points): 86 s on 4 vCPUs (Intel Xeon).", "r²SCAN single point (11 atoms, 450 k-points): 17 s on 16 vCPUs (AMD EPYC).", "Together these used 33 vCPU-minutes."]}}